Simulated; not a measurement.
{"formula": "Ba4SrGa5Sn", "space_group": "P-6m2", "property": "optical response and colour of a metal", "method": {"name": "r²SCAN", "program": "dft", "known_error": "In our tests on 21 metals, its reflectance near 633 nm missed the measured one by 4 percentage points in the median, but by 19 to 28 in copper, TiN and AuAl₂, and in an earlier test by 38 in VN."}, "notes": ["The spectrum is that of independent particles, without local fields or spin–orbit coupling. The free electrons' damping isn't calculated, but taken as 0.1 eV. The transitions between bands are smeared by 0.1 eV, and their lifetimes, which would smooth peaks and dips, are left out.", "A reflectance is a flat surface's at normal incidence, and the colour is that of its mirror reflection in daylight. They and ε are means over polarisations. The film is free-standing and has that mean ε, and the sunlight is AM1.5G. The sphere is far smaller than the wavelength, and a value for a range is a mean over photon energy. The dip is the lowest clear local minimum from 390 to 750 nm, and its place is only rough.", "The lowest plasmon is taken as the first energy at which ε₁ rises through zero with an ε₂ under 2, or under 5 if that zero is sharp. The strongest peak of energy loss can lie far higher. Over 8 eV ε₁ often grazes zero, so the plasmon can be many eV wide, and another zero could have counted. Its energy hasn't been tested against measurement."], "values": {"unscreened_plasma_energy_of_free_electrons_eV": 2.49, "least_unscreened_plasma_energy_over_polarisations_eV": 1.86, "polarisation_of_plasmon_and_onset": "across c", "lowest_plasmon_eV": 10.39, "interband_onset_eV": null, "reflectance_percent": {"450 nm": 49, "550 nm": 51, "633 nm": 52, "650 nm": 51}, "permittivity_at_633_nm": {"ε1": 5.4, "ε2": 22}, "dip_in_reflectance": {"wavelength_nm": 420, "reflectance_percent": 48}, "interband_ε2": {"0.5 eV": 9.8, "0.75 eV": 12, "1 eV": 20, "1.25 eV": 27, "1.5 eV": 28, "2 eV": 22, "3 eV": 15, "5 eV": 4.5}, "colour_CIELAB": {"L*": 77, "a*": 1, "b*": 3, "C*": 3}, "sunlight_absorbed_by_an_opaque_piece_percent": 49, "daylight_through_a_10_nm_film_percent": 24, "width_of_hyperbolic_range_eV": 0.0, "absorption_of_a_small_sphere_in_water_um2_per_um3": {"400 to 700 nm": 15, "700 to 1350 nm": 4.3}, "mean_interband_ε2_from_800_to_2500_nm": 20}, "structure": {"cell": {"a": 5.958, "c": 10.861}, "sites": [["Ba", "2g", 0, 0, 0.3302], ["Ba", "2h", "1/3", "2/3", 0.204], ["Sr", "1e", "2/3", "1/3", 0], ["Ga", "2i", "2/3", "1/3", 0.3269], ["Ga", "3k", 0.485, 0.515, 0.5], ["Sn", "1a", 0, 0, 0]], "relaxed_in": "r²SCAN", "starting_structure": "a calculated one from the Open Quantum Materials Database"}, "ground_state": {"method": "r²SCAN", "program": "dft", "energy_above_hull_meV_per_atom": 12, "magnetic_order": "none"}, "notes_on_the_results": {"notes": ["The free electrons' plasma energy is 2.49 eV (2.8 across c and 1.9 along c). The plasmon is given for light polarised across c, where the crystal conducts best. That polarisation's ε₁ first rises through zero at 0.46 eV, but with an ε₂ of 17 that is too damped to count as a plasmon. The lowest zero that is sharp, or has little loss, is the plasmon at 10.39 eV.", "Up to 8 eV, the mean ε₂ of the transitions between bands has a local peak of 26 at 1.4 eV. For light polarised across c, the ε₂ of the transitions between bands is already over 1 at 0.3 eV, the lowest energy that is looked at, so no onset is given. A clear window, in which it stays under 1 just above the plasmon, is looked for only where the plasmon lies under 5 eV.", "At 633 nm, depending on the polarisation, it reflects 54% across c and 48% along c, a contrast of 6 points.", "The absorption of a small sphere of it in water has no strong, clear peak between 0.5 and 5 eV, but rises to 112 μm² per μm³ by 5 eV. The sphere's plasmon needs ε₁ near −3.5 and a small ε₂.", "From 2.08 eV to 3.10 eV, ε₁ is negative for one polarisation and positive for another, and that is the widest of several such stretches. But to count as hyperbolic it has to be larger in size than ε₂ in both, and no such range is 0.05 eV wide. Within that stretch it comes nearest at 2.20 eV, where ε is −2.0 + 19i across c and 3.1 + 16i along c."]}, "run_times": {"this_property": ["r²SCAN single point with independent-particle optics (11 atoms, 256 k-points, 115 empty bands, k·p interpolation between the k-points): 47 min on 4 vCPUs (AMD EPYC)."]}}